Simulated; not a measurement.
{"formula": "ThIr2", "space_group": "Fd-3m", "property": "orbital make-up of the electronic states", "method": {"name": "r²SCAN, with Löwdin's projections of the states", "program": "our DFT code", "known_error": "In our tests on 61 crystals, our DFT code and VASP agreed within 0.05 eV on a centre and 1 point on a share nine times in ten, but another choice of orbitals often changes a share by 10 to 60% of itself, and typically moves a centre by 0.1 eV, or by 0.3 for an early metal's d and 0.7 for a metal's p."}, "notes": ["Our DFT code projects the states on free atoms' orbitals, made orthogonal by Löwdin's method, and our own script averages over energy, so counts and shares are approximate.", "A shell's centre is the mean energy of the middle 80% of its filled states, over all its element's atoms, and its marks are the means around their 10% and 90% points. Its count includes its share of the bonds, so a formally empty shell has one too.", "Energies are from the Fermi level, and states are counted down to −12 eV, or −17 for Th 6d. A shell may have gaps between its marks, so its centre is a mean and needn't be a level. Weight in a distant band can pull a mark far out, and the centre too.", "Densities of states are of both spins, and are converged to about 5%, except beside narrow peaks and in dips. Those at the Fermi level are averaged over about 0.1 eV, so beside a steep edge they take in its tail.", "The rest of the states lies in shells that aren't named, such as most elements' outer s, or in no orbital, as between the atoms. Most metals' empty p shells aren't projected on, so their neighbours' counts and shares take in part of that weight.", "The d shell of Th is wide enough to take in part of the neighbours' states, so its weight in the filled states and at the Fermi level can be too high.", "The f shell of Th is empty in the free atom, so its count is mixed in from other states, and its weight in the filled states and at the Fermi level depends much on the projection.", "These states are calculated without spin–orbit coupling, which would split Ir 5d, Th 5f and Th 6d."], "values": {"filled_shells": {"Th 6d": {"electrons_per_atom": 2.8, "centre_eV": -3.33, "lower_mark_eV": -5.9, "upper_mark_eV": -0.6}, "Th 5f": {"electrons_per_atom": 0.7, "centre_eV": -2.18, "lower_mark_eV": -4.7, "upper_mark_eV": -0.3}, "Ir 5d": {"electrons_per_atom": 7.9, "centre_eV": -3.1, "lower_mark_eV": -5.3, "upper_mark_eV": -0.9}}, "states_at_the_fermi_level_per_eV_per_atom": 1.04, "mean_states_per_eV_per_atom_in_ranges_from_the_fermi_level": {"−1.5 to 0 eV": 1.0, "−0.3 to 0 eV": 0.79, "0 to 0.3 eV": 0.88, "0 to 1.5 eV": 0.62}, "shares_at_the_fermi_level_percent": {"Ir 5d": 46, "Th 6d": 27, "Th 5f": 15, "the rest": 12}, "states_at_the_fermi_level_per_eV_per_atom_of_its_element": {"Th 6d": 0.83, "Th 5f": 0.48, "Ir 5d": 0.72}}, "structure": {"origin_choice": 2, "cell": {"a": 7.676}, "sites": [["Th", "8a", 0.125, 0.125, 0.125], ["Ir", "16d", 0.5, 0.5, 0.5]], "relaxed_in": "r²SCAN", "starting_structure": "a measured one from the Crystallography Open Database"}, "ground_state": {"method": "r²SCAN", "program": "our DFT code", "energy_above_hull_meV_per_atom": 7, "magnetic_order": "none"}, "notes_on_the_results": {"notes": ["Within 1.5 eV of the Fermi level the density of states, per eV and atom and averaged over about 0.1 eV, is highest (2.23) at −1.45 eV. It stays above half of that from −1.73 to −1.23 eV, which reaches beyond those 1.5 eV. Unaveraged, it is under 0.002, as in a gap or a very light band, from about +1.02 to +1.32 eV."]}, "run_times": {"this_property": ["Our DFT code, r²SCAN single point with density of states (6 atoms, 8×8×8 k-mesh, 15×15×15 k-mesh for the density of states): 17 s on 4 vCPUs (AMD EPYC)."]}}